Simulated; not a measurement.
{"material": "amorphous SiO₂/largely crystalline HfO₂ with an oxide layer of 75% Ti and 25% Mg", "family": "dipole layers between amorphous silica and largely crystalline hafnia", "design": {"dopant": "Mg", "codopant": "Ti", "share": 75}, "added_cations_1e14_per_cm2": {"Mg": 1.81, "Ti": 5.44}, "method": "Learned potentials made this structure. NEP89 quenched the two films, and PET-MAD relaxed them, and then, with every mass set to 25 u, melted the middle of the stack at 5000 K, held it at 3200 K for 4.5 ps, cooled it to 1400 K in 9 ps and then to 100 K, and relaxed it. r²SCAN at 500 eV (PAW, Γ point, dipole correction) then relaxed it for up to 12 steps, towards 0.12 eV/Å. Atoms tagged 0 stayed where the potentials put them, and those tagged 2 moved as one body. The undoped stacks' and crystalline oxides' values were calculated beforehand in the DFT code, with the same PAW files. A threshold shift is the vacuum step of a blank, which is the same stack with a layer of HfO₂, less this stack's.", "check_against_measurements": "This method missed its check: for six elements, differences between mean shifts were 0.32 V off, where 0.25 was allowed and predicting no change gives 0.44. That supports a large change's direction, and not its size. The other quantities are unchecked. Measured with Ti alone, in other stacks: about +0.25 V for 1 nm of its oxide (Maeng et al., Applied Physics Letters 96, 082905, 2010).", "limits": "There is no silicon channel, gate metal or fixed charge, and the layer was put at the interface by hand. The potentials have no explicit long-range electrostatics. PET-MAD's energies favour large dipoles more than r²SCAN's do, so it probably exaggerates differences between layers. The slab's free faces can set its gap. The melt's height is fixed by an assumed volume for each oxide, which the added thickness mostly repeats.", "note": "This is one small glass. Its step scatters from glass to glass by 0.6 to 1.2 V, depending on the layer, so only the mean of many is a prediction. A state's shares are as the DFT code divides it among the atoms, and another division would give other shares.", "zero_of_the_shifts": "The blank only adds HfO₂ to HfO₂, which should shift nothing, yet its vacuum step lies 0.26 ± 0.05 V from that of the stack with no layer, for an unknown cause. So the zero of these shifts is unsure by about that much, and those from the blank were mostly more negative than the measured ones. This layer's mean shift is negative from the blank and positive from the stack with no layer, so the calculation doesn't show which way it moves a threshold.", "threshold_shift_of_all_cells_V": {"mean": -0.209, "standard_error": 0.064, "cells": 125, "mean_from_the_stack_with_no_layer": 0.057}, "r2SCAN": {"vacuum_step_hafnia_less_silica_eV": -2.208, "slab_gap_eV": 2.439, "highest_filled_state_shares": {"O": 0.94, "Si": 0.04, "Hf": 0.0, "Mg": 0.02, "Ti": 0.0}, "lowest_empty_state_shares": {"O": 0.2, "Si": 0.0, "Hf": 0.04, "Mg": 0.0, "Ti": 0.75}, "threshold_shift_V": 0.548, "largest_force_left_eV_per_angstrom": 0.109, "dopants": {"Mg": {"effective_coordination_number": 3.85, "oxygen_bond_angstrom": 1.935, "share_of_its_oxygens_on_Si": 0.62, "share_of_its_oxygens_on_Hf": 0.12}, "Ti": {"effective_coordination_number": 4.47, "oxygen_bond_angstrom": 1.877, "share_of_its_oxygens_on_Si": 0.36, "share_of_its_oxygens_on_Hf": 0.56}}, "Si_O_Si_bridges": 42, "oxygens_on_one_Si": 13, "O_O_bonds": 0}, "structure_from_the_learned_potentials": {"cell_angstrom": [10.5, 10.5, 29.0], "elements": "O O O O O O Si O O O O Si O Si O O O O O O Si Si O O O Si O O Si Si O O Si O O O Si Si O O O Si O Si O Si O O O O O Si Si Si O O Si Si O Si O Si O Si O O O Si O O O Si O Hf Hf O O Hf O Hf Hf O O Hf O O Hf O O O O O Hf Hf Hf O O O O O O Hf O Hf O O O Hf O Hf O Hf Hf Hf O O Hf O O O O O O Hf O O O O O O O O Hf O O O Hf Hf O O Hf Hf O O O O O O Mg O Ti O Ti O O O Ti O O O O Ti Ti Mg O Ti", "tags": "0111001010010010101010111001010000101100101101000110011100100100110111011222112211222222211111112221222212221112211111212111122211211221212221111111111111111111111111", "positions_angstrom": [[5.513, 0.102, 5.698], [9.758, 0.559, 10.039], [9.542, 6.559, 9.849], [5.954, 7.109, 10.659], [1.048, 9.253, 6.462], [4.401, 6.578, 8.587], [4.318, 3.763, 9.804], [0.268, 1.223, 5.657], [4.597, 3.113, 13.446], [9.171, 1.807, 7.643], [7.974, 6.078, 5.529], [3.676, 2.253, 12.253], [6.774, 4.021, 6.508], [9.333, 6.546, 8.271], [6.954, 1.784, 12.024], [2.059, 8.61, 8.776], [9.525, 9.741, 12.505], [5.366, 3.629, 8.589], [1.313, 7.425, 11.03], [2.837, 3.448, 9.149], [4.954, 7.772, 9.556], [8.251, 4.642, 6.308], [5.147, 0.86, 15.041], [6.35, 9.803, 12.83], [8.074, 8.037, 14.279], [6.03, 10.327, 8.712], [4.247, 4.987, 6.544], [6.3, 0.12, 10.237], [10.263, 1.562, 8.796], [2.148, 8.625, 10.388], [8.074, 7.434, 7.716], [4.642, 2.486, 6.29], [9.298, 1.867, 6.023], [9.106, 3.44, 5.586], [0.456, 1.005, 14.864], [2.879, 0.58, 6.197], [6.048, 0.444, 11.788], [0.178, 6.249, 11.003], [4.71, 0.629, 8.172], [7.489, 8.835, 5.602], [2.638, 1.803, 13.728], [4.408, 0.924, 6.582], [2.126, 9.125, 16.252], [0.96, 1.991, 13.657], [7.22, 0.104, 7.659], [5.453, 5.881, 11.613], [5.75, 8.758, 8.475], [9.016, 5.047, 7.697], [2.831, 7.26, 6.641], [9.908, 6.072, 12.346], [2.284, 2.834, 11.561], [1.318, 0.357, 6.578], [1.547, 7.996, 7.368], [1.605, 3.528, 10.229], [2.656, 6.607, 15.29], [1.108, 4.986, 10.589], [7.268, 7.373, 6.283], [4.265, 6.544, 6.965], [8.275, 10.358, 15.031], [5.257, 3.793, 6.976], [1.049, 0.831, 8.115], [0.371, 4.245, 15.416], [5.643, 7.14, 6.322], [7.098, 10.354, 6.047], [4.703, 2.708, 10.969], [3.791, 8.501, 10.486], [0.276, 7.023, 7.651], [10.478, 0.119, 11.448], [4.334, 5.13, 10.688], [0.302, 2.857, 9.563], [8.124, 0.929, 5.385], [9.151, 9.32, 14.039], [9.153, 4.722, 19.976], [0.44, 1.873, 23.184], [0.44, 7.128, 23.182], [5.693, 3.026, 23.606], [6.969, 7.607, 17.136], [5.823, 3.59, 18.218], [9.194, 8.278, 23.607], [9.191, 9.713, 22.078], [0.343, 0.774, 19.515], [6.694, 10.152, 17.18], [2.185, 8.276, 23.608], [7.44, 7.129, 23.187], [7.44, 0.624, 21.598], [3.94, 0.624, 21.596], [2.19, 4.462, 22.086], [5.691, 8.277, 23.615], [9.191, 5.835, 23.556], [5.793, 7.209, 19.588], [3.831, 7.452, 17.98], [0.09, 5.863, 15.306], [5.478, 8.654, 18.218], [1.4, 0.509, 16.484], [7.514, 0.717, 19.387], [9.18, 7.227, 19.378], [7.444, 3.35, 21.791], [3.94, 5.875, 21.6], [0.443, 5.866, 21.603], [5.404, 2.998, 16.291], [0.442, 3.341, 21.793], [3.94, 7.126, 23.187], [5.687, 0.586, 23.552], [2.189, 9.711, 22.077], [0.402, 4.672, 18.19], [0.44, 8.59, 21.784], [2.193, 5.833, 23.557], [5.692, 4.466, 22.081], [7.57, 2.1, 17.619], [3.882, 0.77, 19.564], [7.493, 4.728, 18.015], [5.69, 9.714, 22.083], [9.194, 4.464, 22.084], [3.91, 6.022, 19.484], [5.67, 4.713, 19.952], [5.578, 1.929, 19.303], [7.027, 1.42, 15.764], [4.793, 6.332, 13.015], [2.188, 3.023, 23.614], [3.81, 9.924, 18.108], [3.941, 3.349, 21.796], [2.164, 7.336, 19.799], [2.241, 4.763, 19.899], [2.088, 3.541, 18.08], [10.432, 8.53, 14.703], [9.189, 0.583, 23.551], [3.941, 8.597, 21.798], [0.44, 0.617, 21.599], [5.815, 9.927, 19.873], [9.094, 10.063, 19.889], [7.439, 5.876, 21.603], [2.34, 1.998, 19.462], [0.394, 6.224, 19.479], [9.191, 3.025, 23.611], [5.688, 5.835, 23.555], [7.296, 2.858, 14.429], [7.441, 1.88, 23.18], [9.223, 3.488, 18.139], [7.44, 8.598, 21.796], [2.189, 0.581, 23.549], [3.939, 1.876, 23.182], [7.574, 6.144, 19.522], [5.292, 8.473, 15.232], [9.572, 3.615, 16.163], [1.423, 9.943, 11.051], [2.176, 9.954, 20.001], [0.462, 2.01, 17.806], [3.229, 8.656, 13.492], [9.404, 6.602, 13.997], [2.992, 1.734, 16.694], [3.977, 7.362, 14.28], [0.272, 1.452, 12.312], [7.006, 8.704, 15.738], [6.654, 4.843, 12.025], [4.397, 0.732, 12.205], [3.977, 4.47, 18.04], [1.195, 7.511, 15.806], [9.118, 2.02, 19.604], [1.816, 3.936, 16.107], [0.501, 3.512, 13.945], [0.983, 7.291, 17.638], [4.076, 2.289, 15.272], [2.246, 8.629, 18.401], [4.64, 9.942, 13.736], [0.684, 9.954, 18.055], [6.447, 3.248, 12.885]]}, "structure_after_r2SCAN": {"cell_angstrom": [10.5, 10.5, 29.0], "elements": "O O O O O O Si O O O O Si O Si O O O O O O Si Si O O O Si O O Si Si O O Si O O O Si Si O O O Si O Si O Si O O O O O Si Si Si O O Si Si O Si O Si O Si O O O Si O O O Si O Hf Hf O O Hf O Hf Hf O O Hf O O Hf O O O O O Hf Hf Hf O O O O O O Hf O Hf O O O Hf O Hf O Hf Hf Hf O O Hf O O O O O O Hf O O O O O O O O Hf O O O Hf Hf O O Hf Hf O O O O O O Mg O Ti O Ti O O O Ti O O O O Ti Ti Mg O Ti", "tags": "0111001010010010101010111001010000101100101101000110011100100100110111011222112211222222211111112221222212221112211111212111122211211221212221111111111111111111111111", "positions_angstrom": [[5.513, 0.102, 5.698], [9.749, 0.524, 9.99], [9.559, 6.565, 9.846], [5.987, 7.115, 10.633], [1.048, 9.253, 6.462], [4.401, 6.578, 8.587], [4.319, 3.755, 9.789], [0.268, 1.223, 5.657], [4.699, 3.107, 13.336], [9.171, 1.807, 7.643], [7.974, 6.078, 5.529], [3.74, 2.215, 12.194], [6.774, 4.021, 6.508], [9.333, 6.546, 8.271], [7.014, 1.802, 11.896], [2.059, 8.61, 8.776], [9.538, 9.736, 12.399], [5.366, 3.629, 8.589], [1.326, 7.431, 11.043], [2.837, 3.448, 9.149], [4.965, 7.772, 9.542], [8.251, 4.642, 6.308], [5.238, 0.932, 15.041], [6.492, 9.886, 12.903], [8.165, 8.054, 14.24], [6.03, 10.327, 8.712], [4.247, 4.987, 6.544], [6.332, 0.041, 10.245], [10.263, 1.562, 8.796], [2.172, 8.615, 10.377], [8.074, 7.434, 7.716], [4.642, 2.486, 6.29], [9.298, 1.867, 6.023], [9.106, 3.44, 5.586], [0.508, 1.091, 14.739], [2.879, 0.58, 6.197], [6.125, 0.433, 11.776], [0.206, 6.242, 10.976], [4.71, 0.629, 8.172], [7.489, 8.835, 5.602], [2.719, 1.783, 13.677], [4.408, 0.924, 6.582], [2.255, 9.223, 16.019], [1.045, 2.033, 13.502], [7.22, 0.104, 7.659], [5.554, 5.862, 11.567], [5.75, 8.758, 8.475], [9.016, 5.047, 7.697], [2.831, 7.26, 6.641], [9.934, 6.025, 12.311], [2.313, 2.815, 11.561], [1.318, 0.357, 6.578], [1.547, 7.996, 7.368], [1.613, 3.519, 10.225], [2.848, 6.616, 15.208], [1.156, 4.995, 10.559], [7.268, 7.373, 6.283], [4.265, 6.544, 6.965], [8.41, 10.375, 14.975], [5.257, 3.793, 6.976], [1.049, 0.831, 8.115], [0.521, 4.297, 15.198], [5.643, 7.14, 6.322], [7.098, 10.354, 6.047], [4.708, 2.637, 10.886], [3.808, 8.487, 10.486], [0.276, 7.023, 7.651], [10.506, 0.107, 11.37], [4.379, 5.092, 10.731], [0.302, 2.841, 9.593], [8.124, 0.929, 5.385], [9.234, 9.342, 13.937], [9.229, 4.843, 19.697], [0.512, 1.982, 22.92], [0.513, 7.237, 22.918], [5.766, 3.135, 23.341], [7.215, 7.647, 17.164], [5.915, 3.704, 17.976], [9.267, 8.387, 23.342], [9.264, 9.822, 21.814], [0.386, 0.866, 19.26], [6.916, 10.224, 17.147], [2.258, 8.385, 23.344], [7.512, 7.238, 22.923], [7.512, 0.733, 21.333], [4.012, 0.733, 21.331], [2.263, 4.571, 21.821], [5.763, 8.386, 23.35], [9.263, 5.944, 23.291], [5.831, 7.315, 19.402], [3.904, 7.529, 17.753], [0.299, 5.922, 15.129], [5.535, 8.737, 18.027], [1.545, 0.612, 16.294], [7.574, 0.778, 19.083], [9.291, 7.344, 19.181], [7.516, 3.459, 21.526], [4.013, 5.984, 21.336], [0.516, 5.976, 21.338], [5.517, 3.21, 16.02], [0.514, 3.45, 21.529], [4.012, 7.235, 22.922], [5.76, 0.695, 23.288], [2.262, 9.82, 21.813], [0.507, 4.763, 17.934], [0.513, 8.7, 21.52], [2.266, 5.943, 23.292], [5.764, 4.576, 21.817], [7.632, 2.229, 17.374], [3.942, 0.89, 19.296], [7.579, 4.844, 17.749], [5.762, 9.823, 21.819], [9.267, 4.573, 21.82], [3.989, 6.109, 19.239], [5.76, 4.82, 19.692], [5.634, 2.025, 19.018], [7.148, 1.488, 15.566], [5.05, 6.278, 13.055], [2.261, 3.132, 23.349], [3.89, 9.999, 17.875], [4.013, 3.458, 21.532], [2.239, 7.434, 19.574], [2.313, 4.863, 19.66], [2.178, 3.612, 17.882], [10.535, 8.555, 14.544], [9.262, 0.692, 23.286], [4.014, 8.706, 21.533], [0.512, 0.726, 21.335], [5.855, 10.03, 19.642], [9.165, 10.157, 19.629], [7.512, 5.985, 21.338], [2.382, 2.101, 19.297], [0.477, 6.315, 19.228], [9.263, 3.134, 23.346], [5.761, 5.944, 23.291], [7.476, 2.892, 14.259], [7.513, 1.989, 22.916], [9.304, 3.603, 17.889], [7.512, 8.707, 21.532], [2.262, 0.69, 23.285], [4.012, 1.985, 22.917], [7.657, 6.297, 19.221], [5.476, 8.538, 15.352], [9.686, 3.721, 15.925], [1.464, 9.947, 11.026], [2.254, 10.044, 19.742], [0.566, 2.097, 17.57], [3.483, 8.599, 13.46], [9.481, 6.626, 13.944], [3.158, 1.817, 16.667], [4.231, 7.343, 14.299], [0.301, 1.446, 12.214], [7.234, 8.737, 15.752], [6.789, 4.827, 11.861], [4.486, 0.701, 12.206], [4.053, 4.558, 17.812], [1.366, 7.575, 15.596], [9.18, 2.109, 19.322], [1.96, 3.917, 15.872], [0.621, 3.57, 13.73], [1.067, 7.399, 17.41], [4.164, 2.403, 15.182], [2.328, 8.724, 18.186], [4.773, 9.976, 13.796], [0.771, 10.041, 17.806], [6.547, 3.268, 12.756]]}, "run_times": ["melt and quench of 2 cells with the learned potential PET-MAD, 64 runs (166 atoms): 2,293 to 5,733 s each on 4 vCPUs (AMD EPYC, Intel Xeon).", "r²SCAN relaxation, 127 runs (166 atoms): 90 to 1,188 s each on 16 vCPUs (AMD EPYC, Intel Xeon).", "HSE06 single point, 4 runs (166 atoms): 429 to 590 s each on 16 vCPUs (AMD EPYC)."]}